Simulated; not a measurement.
{"material": "amorphous SiO₂/largely crystalline HfO₂ with an oxide layer of 75% Ba and 25% Ta", "family": "dipole layers between amorphous silica and largely crystalline hafnia", "design": {"dopant": "Ta", "codopant": "Ba", "share": 75}, "added_cations_1e14_per_cm2": {"Ba": 5.44, "Ta": 1.81}, "method": "Learned potentials made this structure. NEP89 quenched the two films, and PET-MAD relaxed them, and then, with every mass set to 25 u, melted the middle of the stack at 5000 K, held it at 3200 K for 4.5 ps, cooled it to 1400 K in 9 ps and then to 100 K, and relaxed it. r²SCAN at 500 eV (PAW, Γ point, dipole correction) then relaxed it for up to 12 steps, towards 0.12 eV/Å. Atoms tagged 0 stayed where the potentials put them, and those tagged 2 moved as one body. The undoped stacks' and crystalline oxides' values were calculated beforehand in the DFT code, with the same PAW files. A threshold shift is the vacuum step of a blank, which is the same stack with a layer of HfO₂, less this stack's.", "check_against_measurements": "This method missed its check: for six elements, differences between mean shifts were 0.32 V off, where 0.25 was allowed and predicting no change gives 0.44. That supports a large change's direction, and not its size. The other quantities are unchecked. No measured shift was compared for Ba.", "limits": "There is no silicon channel, gate metal or fixed charge, and the layer was put at the interface by hand. The potentials have no explicit long-range electrostatics. PET-MAD's energies favour large dipoles more than r²SCAN's do, so it probably exaggerates differences between layers. The slab's free faces can set its gap. The melt's height is fixed by an assumed volume for each oxide, which the added thickness mostly repeats.", "note": "This is one small glass. Its step scatters from glass to glass by 0.6 to 1.2 V, depending on the layer, so only the mean of many is a prediction. A state's shares are as the DFT code divides it among the atoms, and another division would give other shares.", "zero_of_the_shifts": "The blank only adds HfO₂ to HfO₂, which should shift nothing, yet its vacuum step lies 0.26 ± 0.05 V from that of the stack with no layer, for an unknown cause. So the zero of these shifts is unsure by about that much, and those from the blank were mostly more negative than the measured ones.", "threshold_shift_of_all_cells_V": {"mean": -1.09, "standard_error": 0.079, "cells": 127, "mean_from_the_stack_with_no_layer": -0.825}, "r2SCAN": {"vacuum_step_hafnia_less_silica_eV": -2.288, "slab_gap_eV": 3.257, "highest_filled_state_shares": {"O": 0.92, "Si": 0.04, "Hf": 0.0, "Ba": 0.04, "Ta": 0.0}, "lowest_empty_state_shares": {"O": 0.4, "Si": 0.0, "Hf": 0.6, "Ba": 0.0, "Ta": 0.0}, "threshold_shift_V": 1.322, "largest_force_left_eV_per_angstrom": 0.099, "dopants": {"Ba": {"effective_coordination_number": 5.73, "oxygen_bond_angstrom": 2.685, "share_of_its_oxygens_on_Si": 0.6, "share_of_its_oxygens_on_Hf": 0.4}, "Ta": {"effective_coordination_number": 4.2, "oxygen_bond_angstrom": 1.908, "share_of_its_oxygens_on_Si": 0.33, "share_of_its_oxygens_on_Hf": 0.44}}, "Si_O_Si_bridges": 42, "oxygens_on_one_Si": 12, "O_O_bonds": 0}, "HSE06_on_that_structure": {"vacuum_step_hafnia_less_silica_eV": -2.451, "slab_gap_eV": 4.262}, "structure_from_the_learned_potentials": {"cell_angstrom": [10.5, 10.5, 30.0], "elements": "O Si Si Si O O O Si O O O O O O O Si O O Si Si O O Si O O Si O O Si O Si O Si O Si O O O Si O O O O O Si Si O O O Si O O O O Si O O Si O O O O O Si O Si O Si Si Si O O O O Hf O O O Hf Hf O Hf O Hf Hf O O Hf O O O O Hf O O O O Hf Hf O O O Hf O O Hf O O O O Hf O Hf Hf O O Hf Hf Hf O O O O O O O O O Hf O O Hf Hf Hf Hf O O O O Hf O O O O Ba O O Ba O O Ba Ba Ba Ba O Ta O O Ta O O O O", "tags": "0001010110010101001110110111000101111000000100001001010101111010110001011212121111122222121211121222222211212221121212112122121111212212112221111111111111111111111", "positions_angstrom": [[7.743, 0.365, 5.727], [9.655, 6.299, 8.346], [7.18, 1.645, 6.602], [9.831, 7.369, 11.107], [1.966, 5.513, 5.929], [1.623, 5.846, 14.121], [10.245, 7.582, 7.561], [1.609, 9.253, 10.361], [2.413, 0.145, 13.879], [6.762, 8.245, 5.533], [7.498, 1.3, 8.18], [0.788, 7.857, 10.49], [8.402, 5.485, 7.695], [6.251, 8.222, 12.239], [0.429, 5.288, 8.268], [2.718, 2.936, 16.097], [3.124, 0.401, 6.954], [3.268, 7.054, 7.692], [2.649, 9.242, 13.115], [1.505, 4.228, 13.86], [4.856, 6.065, 13.191], [9.973, 4.476, 5.976], [2.877, 3.126, 11.376], [4.311, 3.34, 12.128], [5.882, 6.712, 7.52], [0.49, 6.986, 13.805], [8.802, 8.479, 11.599], [7.136, 10.008, 10.301], [1.796, 0.036, 7.824], [5.55, 1.588, 6.403], [4.544, 6.226, 8.278], [2.811, 9.224, 11.482], [3.195, 3.532, 8.37], [9.211, 6.56, 9.87], [1.297, 0.267, 15.185], [2.846, 3.601, 14.601], [0.114, 3.702, 14.382], [1.057, 1.199, 8.718], [6.973, 10.341, 8.729], [4.412, 6.795, 5.393], [4.245, 4.676, 7.896], [9.366, 8.758, 5.542], [4.045, 2.17, 8.479], [1.825, 4.006, 12.275], [7.913, 9.271, 6.122], [8.308, 4.665, 6.298], [7.144, 5.593, 5.494], [2.264, 9.379, 8.869], [10.137, 2.36, 10.781], [2.872, 6.86, 6.114], [5.365, 10.351, 8.371], [2.821, 3.913, 9.932], [7.734, 9.245, 7.771], [4.687, 6.449, 9.825], [6.051, 6.814, 5.908], [1.816, 1.596, 16.038], [7.751, 3.126, 6.272], [7.408, 9.325, 11.781], [2.077, 4.078, 17.058], [7.599, 10.363, 12.964], [10.255, 6.492, 12.41], [1.903, 3.441, 7.358], [10.007, 7.194, 15.029], [0.908, 4.65, 6.835], [2.263, 1.68, 11.075], [5.373, 7.587, 13.443], [0.64, 10.018, 6.852], [0.274, 8.526, 6.361], [4.538, 0.976, 7.521], [0.776, 1.41, 10.324], [1.712, 7.989, 5.724], [5.647, 4.885, 15.592], [7.366, 7.507, 17.18], [2.157, 5.872, 22.785], [9.952, 2.488, 20.543], [10.13, 2.377, 22.579], [0.653, 5.58, 18.81], [2.158, 9.373, 22.788], [4.583, 2.397, 20.433], [4.739, 5.985, 20.469], [6.154, 7.602, 14.881], [9.966, 5.907, 20.438], [8.818, 4.173, 20.737], [3.624, 9.371, 24.186], [6.288, 0.628, 23.084], [7.403, 2.38, 22.786], [4.875, 5.878, 22.602], [6.288, 7.626, 23.084], [5.921, 9.291, 18.893], [4.918, 0.625, 24.558], [4.18, 2.439, 16.543], [7.734, 4.128, 24.602], [10.095, 9.207, 20.478], [5.949, 0.696, 20.768], [8.413, 5.882, 19.014], [7.4, 9.378, 22.789], [3.36, 0.595, 20.88], [3.623, 2.371, 24.186], [8.88, 2.377, 24.166], [10.172, 7.627, 24.533], [7.732, 0.629, 24.601], [10.129, 5.876, 22.579], [3.622, 5.872, 24.184], [4.875, 9.377, 22.603], [0.775, 7.594, 20.913], [1.978, 0.629, 19.354], [2.475, 7.621, 24.602], [8.32, 2.054, 19.485], [2.476, 4.122, 24.602], [4.919, 7.623, 24.559], [1.044, 0.622, 23.067], [3.149, 2.276, 19.007], [1.901, 3.954, 19.086], [1.043, 4.122, 23.064], [3.52, 4.399, 20.237], [2.475, 0.621, 24.607], [7.353, 4.096, 19.301], [8.88, 5.876, 24.166], [6.133, 2.75, 16.498], [6.008, 4.134, 20.913], [10.174, 4.123, 24.535], [0.64, 2.339, 18.94], [10.171, 0.626, 24.534], [4.919, 4.125, 24.56], [8.419, 9.641, 19.262], [4.876, 2.378, 22.603], [10.303, 0.434, 14.691], [3.373, 9.86, 18.674], [4.492, 9.372, 20.347], [6.099, 7.587, 20.907], [2.158, 2.37, 22.788], [7.373, 7.741, 19.264], [1.043, 7.623, 23.064], [8.879, 9.376, 24.166], [7.006, 0.598, 18.944], [7.402, 5.877, 22.787], [0.831, 4.074, 20.932], [8.809, 7.62, 20.687], [7.733, 7.626, 24.601], [6.288, 4.127, 23.085], [10.128, 9.376, 22.579], [5.823, 5.866, 18.67], [0.513, 0.639, 20.957], [3.596, 7.548, 20.176], [4.335, 10.048, 16.208], [4.303, 7.407, 16.841], [5.853, 2.539, 18.824], [2.913, 6.33, 11.267], [0.671, 9.631, 18.896], [7.607, 3.862, 17.291], [1.948, 7.717, 17.861], [8.879, 2.212, 12.899], [9.793, 5.024, 16.478], [8.48, 9.318, 15.248], [0.522, 10.35, 10.788], [5.839, 6.53, 16.589], [1.371, 8.286, 13.377], [6.768, 0.862, 16.939], [5.468, 4.134, 13.529], [1.74, 9.523, 16.097], [4.038, 8.567, 13.667], [7.015, 4.332, 12.758], [6.092, 2.58, 14.515]]}, "structure_after_r2SCAN": {"cell_angstrom": [10.5, 10.5, 30.0], "elements": "O Si Si Si O O O Si O O O O O O O Si O O Si Si O O Si O O Si O O Si O Si O Si O Si O O O Si O O O O O Si Si O O O Si O O O O Si O O Si O O O O O Si O Si O Si Si Si O O O O Hf O O O Hf Hf O Hf O Hf Hf O O Hf O O O O Hf O O O O Hf Hf O O O Hf O O Hf O O O O Hf O Hf Hf O O Hf Hf Hf O O O O O O O O O Hf O O Hf Hf Hf Hf O O O O Hf O O O O Ba O O Ba O O Ba Ba Ba Ba O Ta O O Ta O O O O", "tags": "0001010110010101001110110111000101111000000100001001010101111010110001011212121111122222121211121222222211212221121212112122121111212212112221111111111111111111111", "positions_angstrom": [[7.743, 0.365, 5.727], [9.655, 6.299, 8.346], [7.18, 1.645, 6.602], [9.804, 7.373, 11.095], [1.966, 5.513, 5.929], [1.598, 5.8, 14.076], [10.245, 7.582, 7.561], [1.58, 9.257, 10.34], [2.413, 0.128, 13.806], [6.762, 8.245, 5.533], [7.498, 1.3, 8.18], [0.749, 7.868, 10.469], [8.402, 5.485, 7.695], [6.234, 8.182, 12.135], [0.429, 5.288, 8.268], [2.664, 2.878, 15.983], [3.124, 0.401, 6.954], [3.268, 7.054, 7.692], [2.642, 9.213, 13.059], [1.457, 4.189, 13.774], [4.816, 6.037, 13.078], [9.973, 4.476, 5.976], [2.858, 3.11, 11.33], [4.303, 3.318, 12.051], [5.882, 6.712, 7.52], [0.486, 6.962, 13.774], [8.807, 8.501, 11.611], [7.147, 10.024, 10.296], [1.796, 0.036, 7.824], [5.55, 1.588, 6.403], [4.544, 6.226, 8.278], [2.794, 9.202, 11.438], [3.195, 3.532, 8.37], [9.186, 6.557, 9.865], [1.249, 0.25, 15.064], [2.78, 3.518, 14.486], [0.055, 3.662, 14.27], [1.057, 1.199, 8.718], [6.973, 10.341, 8.729], [4.412, 6.795, 5.393], [4.245, 4.676, 7.896], [9.366, 8.758, 5.542], [4.045, 2.17, 8.479], [1.794, 3.999, 12.198], [7.913, 9.271, 6.122], [8.308, 4.665, 6.298], [7.144, 5.593, 5.494], [2.264, 9.379, 8.869], [10.179, 2.398, 10.769], [2.872, 6.86, 6.114], [5.365, 10.351, 8.371], [2.787, 3.91, 9.906], [7.734, 9.245, 7.771], [4.67, 6.459, 9.826], [6.051, 6.814, 5.908], [1.732, 1.556, 15.979], [7.751, 3.126, 6.272], [7.386, 9.31, 11.755], [2.042, 4.056, 16.917], [7.519, 10.329, 12.962], [10.232, 6.486, 12.389], [1.903, 3.441, 7.358], [10.02, 7.174, 15.014], [0.908, 4.65, 6.835], [2.283, 1.649, 11.052], [5.352, 7.549, 13.326], [0.64, 10.018, 6.852], [0.274, 8.526, 6.361], [4.538, 0.976, 7.521], [0.785, 1.41, 10.316], [1.712, 7.989, 5.724], [5.598, 4.831, 15.448], [7.235, 7.509, 17.058], [1.952, 5.842, 22.598], [9.796, 2.453, 20.352], [9.926, 2.347, 22.392], [0.487, 5.539, 18.624], [1.953, 9.343, 22.601], [4.412, 2.372, 20.242], [4.564, 5.957, 20.282], [6.141, 7.545, 14.756], [9.797, 5.878, 20.25], [8.658, 4.139, 20.559], [3.419, 9.342, 23.998], [6.083, 0.599, 22.896], [7.199, 2.35, 22.599], [4.671, 5.848, 22.414], [6.083, 7.597, 22.897], [5.753, 9.268, 18.72], [4.714, 0.596, 24.371], [4.128, 2.35, 16.373], [7.529, 4.099, 24.415], [9.939, 9.178, 20.288], [5.756, 0.662, 20.602], [8.239, 5.856, 18.861], [7.196, 9.348, 22.602], [3.156, 0.552, 20.68], [3.419, 2.341, 23.998], [8.676, 2.347, 23.979], [9.968, 7.597, 24.346], [7.528, 0.6, 24.414], [9.924, 5.846, 22.391], [3.418, 5.842, 23.996], [4.671, 9.347, 22.415], [0.603, 7.559, 20.734], [1.81, 0.597, 19.126], [2.271, 7.591, 24.415], [8.147, 2.005, 19.359], [2.271, 4.092, 24.414], [4.714, 7.593, 24.372], [0.839, 0.592, 22.879], [2.988, 2.251, 18.827], [1.743, 3.929, 18.916], [0.839, 4.092, 22.877], [3.353, 4.369, 20.076], [2.27, 0.592, 24.419], [7.196, 4.062, 19.144], [8.676, 5.846, 23.979], [6.071, 2.691, 16.327], [5.831, 4.1, 20.738], [9.969, 4.094, 24.347], [0.468, 2.332, 18.738], [9.966, 0.597, 24.347], [4.714, 4.096, 24.373], [8.253, 9.618, 19.12], [4.672, 2.349, 22.416], [10.268, 0.432, 14.539], [3.222, 9.832, 18.477], [4.302, 9.344, 20.153], [5.916, 7.55, 20.735], [1.954, 2.341, 22.601], [7.21, 7.724, 19.114], [0.838, 7.593, 22.877], [8.675, 9.346, 23.979], [6.847, 0.563, 18.792], [7.198, 5.847, 22.6], [0.661, 4.043, 20.754], [8.647, 7.594, 20.518], [7.529, 7.596, 24.413], [6.083, 4.098, 22.897], [9.924, 9.347, 22.392], [5.662, 5.816, 18.497], [0.346, 0.61, 20.757], [3.424, 7.511, 19.966], [4.3, 9.973, 16.079], [4.182, 7.326, 16.64], [5.7, 2.495, 18.65], [2.834, 6.298, 11.189], [0.514, 9.576, 18.703], [7.523, 3.798, 17.158], [1.796, 7.651, 17.622], [8.805, 2.189, 12.788], [9.684, 4.932, 16.322], [8.451, 9.314, 15.18], [0.508, 10.358, 10.788], [5.746, 6.49, 16.435], [1.377, 8.25, 13.34], [6.701, 0.809, 16.784], [5.48, 4.13, 13.393], [1.663, 9.492, 15.961], [4.036, 8.537, 13.591], [7.019, 4.347, 12.61], [6.118, 2.556, 14.357]]}, "run_times": ["melt and quench of 2 cells with the learned potential PET-MAD, 64 runs (163 atoms): 2,052 to 5,131 s each on 4 vCPUs (AMD EPYC, Intel Xeon).", "r²SCAN relaxation, 128 runs (163 atoms): 124 to 1,197 s each on 16 vCPUs (AMD EPYC, Intel Xeon).", "HSE06 single point, 4 runs (163 atoms): 412 to 1,347 s each on 16 vCPUs (AMD EPYC, Intel Xeon)."]}